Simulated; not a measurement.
{"formula": "RaCo2(PO4)2", "space_group": "R-3", "property": "orbital make-up of the electronic states", "method": {"name": "r²SCAN+U (U = 2.3 eV on Co), with Löwdin's projections of the states", "program": "our DFT code", "known_error": "In our tests on eleven compounds of Cr to Ni, VASP's U, which acts on other orbitals than our DFT code's, gave the d states 1 to 9 points more of the valence edge, in one made the lowest empty state another band's, and moved the d states' centre up by up to 0.4 eV and the anion's p down by up to 0.6 in the five where those were compared, while another choice of orbitals often changes a share by 10 to 60% of itself."}, "notes": ["Our DFT code projects the states on free atoms' orbitals, made orthogonal by Löwdin's method, and our own script averages over energy, so counts and shares are approximate.", "A shell's centre is the mean energy of the middle 80% of its filled states, over all its element's atoms, and its marks are the means around their 10% and 90% points. Its count includes its share of the bonds, so a formally empty shell has one too.", "What a shell has below the lowest energy that is counted, as in the 2s bands of N, O and F, is left out, so its count can be short.", "Energies are from the valence-band top, and states are counted down to −12 eV. A shell may have gaps between its marks, so its centre is a mean and needn't be a level. Weight in a distant band can pull a mark far out, and the centre too.", "The U lowers the filled states of the shell that it acts on and raises the empty ones, so these figures depend on its size.", "The shares of the highest filled and the lowest empty state are means over any states that are degenerate with them. Those within 0.3 eV can differ, since a flatter band nearby can outweigh that state.", "The rest of the states lies in shells that aren't named, such as most elements' outer s, or in no orbital, as between the atoms. Most metals' empty p shells aren't projected on, so their neighbours' counts and shares take in part of that weight.", "The empty d shell of Ra is projected on for the shares, and not for the counts.", "The d shell of Ra is wide enough to take in part of the neighbours' states, so its weight in the filled states can be too high.", "The values leave out spin–orbit coupling.", "The remaining notes are on the crystal's structure and ground state.", "Nearly all the compounds of Ra from which the hull is built are copies of like elements' compounds, so a missing competing phase is likelier than usual.", "In our tests on oxides, the gap in r²SCAN with a U missed measured ones by 0.5 eV on average, and was about as often too wide as too narrow.", "r²SCAN+U can choose the wrong magnetic order, or give one to a crystal that really has none."], "caution": "The crystal's structure or ground state is in some doubt; see the notes after the results.", "structure": {"cell": {"a": 4.878, "c": 23.94}, "sites": [["Ra", "3a", 0, 0, 0], ["Co", "6c", 0, 0, 0.1697], ["P", "6c", 0, 0, 0.4281], ["O", "6c", 0, 0, 0.3647], ["O", "18f", 0.0098, 0.3073, 0.5509]], "relaxed_in": "r²SCAN+U (U = 2.3 eV on Co)", "starting_structure": "a guess, made by putting other elements into another crystal's structure, with its cell estimated from like compounds, by learned potentials and a fit to DFT's volumes"}, "values": {"filled_shells": {"Co 3d": {"electrons_per_atom": 7.2, "centre_eV": -2.85, "lower_mark_eV": -5.7, "upper_mark_eV": -0.7}, "P 3p": {"electrons_per_atom": 1.1, "centre_eV": -5.98, "lower_mark_eV": -7.6, "upper_mark_eV": -3.1}, "O 2p": {"electrons_per_atom": 5.1, "centre_eV": -3.78, "lower_mark_eV": -7.5, "upper_mark_eV": -1.3}}, "shares_within_0.3_eV_of_the_valence_band_top_percent": {"Co 3d": 70, "O 2p": 29, "the rest": 1}, "shares_within_0.3_eV_of_the_conduction_band_bottom_percent": {"Co 3d": 93, "O 2p": 5, "P 3p": 1, "the rest": 1}, "shares_of_the_highest_filled_state_percent": {"Co 3d": 69, "O 2p": 30}, "shares_of_the_lowest_empty_state_percent": {"Co 3d": 93, "O 2p": 3, "P 3p": 2, "the rest": 2}, "other_spins_edge_below_the_valence_band_top_eV": 0.34, "other_spins_edge_above_the_conduction_band_bottom_eV": 1.56, "top_and_bottom_have_opposite_spins": false}, "ground_state": {"method": "r²SCAN+U", "program": "our DFT code", "energy_above_hull_meV_per_atom": 0, "magnetic_order": "ferromagnetic", "kind_of_order_is_decided_in_this_method": false}, "notes_on_the_results": {"notes": ["The remaining notes are on the crystal's structure and ground state.", "The magnetic order is undecided, since the lowest states are too close to rank with confidence.", "The electrons with a U may settle in several states, and this is the lowest that a search found in this cell."]}, "run_times": {"this_property": ["Our DFT code, r²SCAN+U single point with density of states, 2 runs (13 atoms, 6×6×6 k-mesh, 13×13×13 k-mesh for the density of states, spin-polarised): 67 s to 1.9 min each on 16 vCPUs (Intel Xeon).", "Of these, the runs added for the analysis of the shells (methods run: r²SCAN+U) used 18 vCPU-minutes.", "Of these, the runs added for the analysis of the band edges (methods run: r²SCAN+U) used 31 vCPU-minutes.", "A calculation may also rest on runs that weren't added for it."]}}